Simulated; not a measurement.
{"formula": "BaZrV2O8", "space_group": "C2/m", "property": "Bader charges", "method": {"name": "r²SCAN, with Bader's analysis of the density", "program": "our DFT code", "known_error": "In our tests on over 100 crystals, our DFT code's and VASP's mean charges of an element differed by 0.01 e in the median, and by about 0.3 e at most, in perchlorates, where our DFT code's match a calculation with all the electrons."}, "notes": ["Sites are numbered by element in the order of the structure's list, and are given only where an element's atoms differ by 0.05 e or more.", "A Bader charge is not an oxidation state: in a salt it's usually smaller, and in an alloy it also counts how the atoms share the space.", "Our own script averages the atoms' charges, and gives any maximum of the density on a bond between two like atoms of a non-metal or metalloid to those atoms.", "The remaining notes are on the crystal's structure and ground state.", "In our tests on thirteen oxides of pentavalent V, the gap in r²SCAN was from 13% narrower than the measured one to 30% wider, and more often wider."], "structure": {"cell": {"a": 8.896, "b": 5.722, "c": 7.77, "beta": 92.94}, "sites": [["Ba", "2a", 0, 0, 0], ["Zr", "2c", 0, 0, 0.5], ["V", "4i", 0.3697, 0, 0.7194], ["O", "4i", 0.2276, 0, 0.565], ["O", "4i", 0.3062, 0, 0.9157], ["O", "8j", 0.024, 0.2472, 0.3037]], "relaxed_in": "r²SCAN", "starting_structure": "a calculated one from the Open Quantum Materials Database"}, "values": {"mean_charges_e": {"Ba": 1.71, "Zr": 2.75, "V": 2.27, "O": -1.12}, "charges_of_unlike_sites_e": {"O1": -1.1, "O2": -1.03, "O3": -1.19}, "mean_basin_volumes_Å3": {"Ba": 26.0, "Zr": 10.1, "V": 7.7, "O": 17.6}}, "ground_state": {"method": "r²SCAN", "program": "our DFT code", "energy_above_hull_meV_per_atom": 0, "magnetic_order": "none"}, "notes_on_the_results": {"notes": ["The basins leave out 3% of the cell, where the density is under 0.001 electrons per bohr³."]}, "run_times": {"this_property": ["Our DFT code, r²SCAN single point with Bader charges (12 atoms, 196 k-points): 30 s on 4 vCPUs (Intel Xeon)."]}}